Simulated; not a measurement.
{"material": "Cd(0001) on TiO₂-ended SrTiO₃(001) (cubic perovskite structure)", "family": "metal films on oxides and halides", "design": {"metal": "Cd(0001)", "substrate": "SrTiO3(001):TiO2"}, "interface": "Cd(0001) on TiO₂-ended SrTiO₃(001) (cubic perovskite structure)", "metal_structure": "hcp", "model": "A clean film on a clean face, at 0 K. It is strained to a common cell with at least six of its atoms to a layer, and never to a smaller one or a multiple of that, even where the two lattices match, so it usually meets the face at many different sites. The work of adhesion is the work to part them, or twice the metal's surface energy if that is less. The contact angle follows from it by the Young–Dupré equation.", "method": "r²SCAN+rVV10 with PAW at 450 eV, in the DFT code. The learned potential PET-MAD searched for the face's reconstruction and the film's placing, and DFT relaxed the lowest that it found, with the ceramic's lower half held and the film's outer layers rigid. There is no dipole correction. Each material's crystal and surface energy, and an insulator's band edges, were calculated once beforehand, and aren't among this design's timed runs.", "check_against_measurements": {"summary": "The work of adhesion was compared with published wetting, mostly read at second hand (Harding 1970, Ogino 1973, Li 1992, Gladkikh 2015, and others). Nearly all is of liquid drops, whose works were divided by 0.78, the median ratio of the liquids' measured tensions to the calculated surface energies. On 46 pairs, changes were 0.73 J/m² off, against 0.84 for predicting none, but changes of substrate alone were no better than predicting none, and Fe, Co and Ni on silica came out about 1 J/m² too low. So the least change is supported only for a change of metal. A single contact angle, fitted to all pairs, does better, at 0.60. Pairs that reacted in the laboratory were left out, though some are allowed here, such as Ti on MgO. The angle was not scored, and the height and the barrier are unchecked. Three pairs that were found later, on Y₂O₃ and BaTiO₃, were missed by 0.4 to 0.6 J/m², and leave those figures nearly as they are. Only 16 of the listed crystals were compared, so the rest are unchecked, as are films of Sb, Bi and compounds.", "properties": {"work of adhesion": {"bar": "missed, with an error in a change of 0.73 J/m² where at most 0.45 was allowed, and 73% of signs right where 80% were needed", "least_change_taken_as_resolved": "0.8 J/m²"}}, "failed": {"a work of adhesion's change between two substrates": "an error in a change of 0.68 J/m², against a bar of 0.45 and 0.60 for predicting no change"}}, "warnings": ["A barrier below about 1 eV may be no barrier at all, since r²SCAN's Fermi level stops near its own conduction edge, which lies up to 0.8 eV below HSE06's.", "There is no Hubbard U, and no spin unless the metal is a magnet, so electrons that pass to the oxide's cations are poorly described."], "work_of_adhesion_J_per_m2": 0.68, "work_to_part_J_per_m2": 0.68, "work_to_part_before_sides_relax_J_per_m2": 0.84, "work_to_part_by_PET_MAD_J_per_m2": 0.33, "given_back_as_sides_relax_J_per_m2": {"film": 0.07, "ceramic": 0.09}, "contact_angle_degrees": 62, "metal_surface_energy_J_per_m2": 0.46, "ceramic_surface_energy_mean_of_both_faces_J_per_m2": 1.43, "first_layer_above_highest_ceramic_atom_angstrom": 2.68, "first_layer_to_nearest_ceramic_atom": {"Cd–Sr": {"least_angstrom": 4.38, "mean_angstrom": 4.95, "film_atoms": 12, "film_atoms_near_the_least": 4, "near_means_within_angstrom": 0.35}, "Cd–O": {"least_angstrom": 2.44, "mean_angstrom": 3.0, "film_atoms": 12, "film_atoms_near_the_least": 5, "near_means_within_angstrom": 0.35}, "Cd–Ti": {"least_angstrom": 3.17, "mean_angstrom": 3.37, "film_atoms": 12, "film_atoms_near_the_least": 11, "near_means_within_angstrom": 0.35}}, "in_the_top_angstrom_of_a_cell_of_the_bare_face": "2 O and 1 Ti", "area_angstrom2": 91.1, "film_principal_strains": [0.0321, -0.0362], "angle_as_laid_between_film_shortest_in_plane_bond_and_face_shortest_repeat_degrees": 0.0, "k_mesh": [3, 3, 1], "electron_barrier_with_HSE06_edges_eV": 0.24, "ceramic_HSE06_gap_on_its_mesh_eV": 3.36, "barrier_range_over_the_middle_atoms_eV": 0.29, "barrier_definition": "The bulk's HSE06 conduction edge, lined up on the electrostatic potential at the slab's middle atoms, less the slab's r²SCAN+rVV10 Fermi level. The range is the span of those atoms' line-ups. That span is between single sites of a thin, relaxed slab, and isn't the mean's error. In 173 test designs the innermost atoms alone moved the mean by at most about 0.25 eV.", "bulk_HSE06_and_r2SCAN_edges_seconds_on_16_CPUs": 19, "structure_relaxed_by_PET_MAD": {"cell_angstrom": [[3.897, 7.794, 0.0], [-7.794, 7.794, 0.0], [0.0, 0.0, 32.364]], "elements": ["Sr", "Sr", "Sr", "Sr", "Sr", "Sr", "O", "O", "O", "O", "O", "O", "Ti", "Ti", "Ti", "Ti", "Ti", "Ti", "O", "O", "O", "O", "O", "O", "O", "O", "O", "O", "O", "O", "Sr", "Sr", "Sr", "Sr", "Sr", "Sr", "O", "O", "O", "O", "O", "O", "Ti", "Ti", "Ti", "Ti", "Ti", "Ti", "O", "O", "O", "O", "O", "O", "O", "O", "O", "O", "O", "O", "Sr", "Sr", "Sr", "Sr", "Sr", "Sr", "O", "O", "O", "O", "O", "O", "Ti", "Ti", "Ti", "Ti", "Ti", "Ti", "O", "O", "O", "O", "O", "O", "O", "O", "O", "O", "O", "O", "Cd", "Cd", "Cd", "Cd", "Cd", "Cd", "Cd", "Cd", "Cd", "Cd", "Cd", "Cd", "Cd", "Cd", "Cd", "Cd", "Cd", "Cd", "Cd", "Cd", "Cd", "Cd", "Cd", "Cd", "Cd", "Cd", "Cd", "Cd", "Cd", "Cd", "Cd", "Cd", "Cd", "Cd", "Cd", "Cd", "Cd", "Cd", "Cd", "Cd", "Cd", "Cd", "Cd", "Cd", "Cd", "Cd", "Cd", "Cd"], "positions_angstrom": [[-3.896, 3.898, 5.688], [-3.896, 7.795, 5.688], [-3.896, 11.692, 5.688], [-7.793, 7.795, 5.688], [0.001, 3.898, 5.688], [0.001, 7.795, 5.688], [-1.949, 5.846, 5.5], [-1.949, 9.743, 5.5], [-1.949, 13.64, 5.5], [-5.846, 9.743, 5.5], [1.948, 5.846, 5.5], [1.948, 9.743, 5.5], [-1.947, 5.846, 7.4], [-1.947, 9.743, 7.4], [-5.844, 5.846, 7.4], [-5.844, 9.743, 7.4], [1.95, 5.846, 7.4], [-1.947, 1.949, 7.4], [-3.897, 5.846, 7.446], [-3.897, 9.743, 7.446], [-3.897, 13.64, 7.446], [0.0, 1.949, 7.446], [0.0, 5.846, 7.446], [0.0, 9.743, 7.446], [-1.947, 3.897, 7.447], [-1.947, 7.794, 7.447], [-1.947, 11.691, 7.447], [-5.844, 7.794, 7.447], [-5.844, 11.691, 7.447], [1.95, 7.794, 7.447], [-3.897, 3.897, 9.417], [-3.897, 7.794, 9.417], [-3.897, 11.691, 9.417], [0.0, 0.0, 9.417], [0.0, 3.897, 9.417], [0.0, 7.794, 9.417], [-1.949, 5.846, 9.417], [-1.949, 9.743, 9.417], [-5.846, 5.846, 9.417], [-5.846, 9.743, 9.417], [1.948, 5.846, 9.417], [-1.949, 1.948, 9.417], [-1.948, 5.829, 11.314], [-1.947, 9.734, 11.314], [-5.85, 5.827, 11.315], [-5.841, 9.73, 11.315], [1.957, 5.828, 11.309], [-1.952, 1.946, 11.315], [-3.9, 5.852, 11.4], [-3.895, 9.757, 11.373], [-3.898, 13.652, 11.344], [0.002, 1.954, 11.401], [0.007, 5.862, 11.401], [-0.0, 9.747, 11.369], [-1.939, 3.905, 11.339], [-1.951, 7.797, 11.406], [-1.946, 11.699, 11.365], [-5.839, 7.806, 11.404], [1.943, 3.908, 11.358], [1.952, 7.806, 11.422], [0.01, 11.681, 13.398], [-3.887, 7.774, 13.374], [-3.877, 11.661, 13.382], [-3.886, 15.57, 13.376], [0.028, 3.878, 13.352], [0.026, 7.784, 13.369], [-1.951, 5.768, 13.342], [-1.952, 9.795, 13.34], [-2.033, 13.612, 13.341], [-5.818, 9.826, 13.348], [2.012, 5.794, 13.358], [1.904, 9.852, 13.351], [-1.881, 5.828, 15.164], [-1.914, 9.684, 15.17], [-1.899, 13.6, 15.173], [-5.811, 9.68, 15.175], [1.983, 5.802, 15.185], [2.002, 9.7, 15.176], [-3.952, 5.895, 15.231], [-3.906, 9.718, 15.33], [-3.927, 13.772, 15.425], [-0.026, 2.019, 15.243], [-0.006, 5.852, 15.24], [-0.056, 9.756, 15.342], [-2.057, 3.95, 15.464], [-1.961, 7.791, 15.219], [-2.013, 11.732, 15.361], [-5.883, 7.845, 15.218], [2.005, 3.943, 15.425], [1.912, 7.853, 15.212], [-2.119, 11.711, 17.987], [-0.479, 9.166, 18.108], [1.105, 6.514, 18.498], [-5.112, 11.705, 17.911], [-3.506, 9.126, 18.018], [-1.832, 6.591, 18.596], [-0.196, 3.913, 18.513], [-6.375, 9.087, 18.636], [-4.765, 6.501, 18.404], [-3.035, 3.986, 17.713], [2.389, 9.104, 18.612], [-3.803, 14.398, 17.795], [-3.694, 12.554, 20.786], [-2.086, 9.985, 21.126], [-0.441, 7.391, 21.285], [1.213, 4.745, 21.278], [-4.974, 9.973, 21.275], [-3.376, 7.382, 21.213], [-1.746, 4.769, 21.29], [-0.128, 2.159, 21.313], [-6.29, 7.319, 21.291], [-0.774, 12.555, 21.14], [0.819, 9.999, 21.206], [2.498, 7.327, 21.287], [-2.133, 11.69, 24.078], [-0.509, 9.092, 24.078], [1.115, 6.494, 24.078], [-5.056, 11.69, 24.078], [-3.432, 9.092, 24.078], [-1.808, 6.494, 24.078], [-0.184, 3.896, 24.078], [-6.355, 9.092, 24.078], [-4.731, 6.494, 24.078], [-3.107, 3.896, 24.078], [2.414, 9.092, 24.078], [-3.757, 14.288, 24.078], [-3.648, 12.556, 26.864], [-2.025, 9.958, 26.864], [-0.401, 7.36, 26.864], [1.223, 4.762, 26.864], [-4.947, 9.958, 26.864], [-3.324, 7.36, 26.864], [-1.7, 4.762, 26.864], [-0.076, 2.164, 26.864], [-6.246, 7.36, 26.864], [-0.726, 12.556, 26.864], [0.898, 9.958, 26.864], [2.522, 7.36, 26.864]]}, "structure_relaxed_by_DFT": {"cell_angstrom": [[3.897, 7.794, 0.0], [-7.794, 7.794, 0.0], [0.0, 0.0, 32.364]], "elements": ["Sr", "Sr", "Sr", "Sr", "Sr", "Sr", "O", "O", "O", "O", "O", "O", "Ti", "Ti", "Ti", "Ti", "Ti", "Ti", "O", "O", "O", "O", "O", "O", "O", "O", "O", "O", "O", "O", "Sr", "Sr", "Sr", "Sr", "Sr", "Sr", "O", "O", "O", "O", "O", "O", "Ti", "Ti", "Ti", "Ti", "Ti", "Ti", "O", "O", "O", "O", "O", "O", "O", "O", "O", "O", "O", "O", "Sr", "Sr", "Sr", "Sr", "Sr", "Sr", "O", "O", "O", "O", "O", "O", "Ti", "Ti", "Ti", "Ti", "Ti", "Ti", "O", "O", "O", "O", "O", "O", "O", "O", "O", "O", "O", "O", "Cd", "Cd", "Cd", "Cd", "Cd", "Cd", "Cd", "Cd", "Cd", "Cd", "Cd", "Cd", "Cd", "Cd", "Cd", "Cd", "Cd", "Cd", "Cd", "Cd", "Cd", "Cd", "Cd", "Cd", "Cd", "Cd", "Cd", "Cd", "Cd", "Cd", "Cd", "Cd", "Cd", "Cd", "Cd", "Cd", "Cd", "Cd", "Cd", "Cd", "Cd", "Cd", "Cd", "Cd", "Cd", "Cd", "Cd", "Cd"], "positions_angstrom": [[-3.896, 3.898, 5.688], [-3.896, 7.795, 5.688], [-3.896, 11.692, 5.688], [-7.793, 7.795, 5.688], [0.001, 3.898, 5.688], [0.001, 7.795, 5.688], [-1.949, 5.846, 5.5], [-1.949, 9.743, 5.5], [-1.949, 13.64, 5.5], [-5.846, 9.743, 5.5], [1.948, 5.846, 5.5], [1.948, 9.743, 5.5], [-1.947, 5.846, 7.4], [-1.947, 9.743, 7.4], [-5.844, 5.846, 7.4], [-5.844, 9.743, 7.4], [1.95, 5.846, 7.4], [-1.947, 1.949, 7.4], [-3.897, 5.846, 7.446], [-3.897, 9.743, 7.446], [-3.897, 13.64, 7.446], [0.0, 1.949, 7.446], [0.0, 5.846, 7.446], [0.0, 9.743, 7.446], [-1.947, 3.897, 7.447], [-1.947, 7.794, 7.447], [-1.947, 11.691, 7.447], [-5.844, 7.794, 7.447], [-5.844, 11.691, 7.447], [1.95, 7.794, 7.447], [-3.897, 3.897, 9.417], [-3.897, 7.794, 9.417], [-3.897, 11.691, 9.417], [0.0, 0.0, 9.417], [0.0, 3.897, 9.417], [0.0, 7.794, 9.417], [-1.949, 5.846, 9.417], [-1.949, 9.743, 9.417], [-5.846, 5.846, 9.417], [-5.846, 9.743, 9.417], [1.948, 5.846, 9.417], [-1.949, 1.948, 9.417], [-1.94, 5.83, 11.315], [-1.944, 9.736, 11.31], [-5.843, 5.83, 11.313], [-5.834, 9.734, 11.314], [1.962, 5.83, 11.311], [-1.942, 1.944, 11.316], [-3.9, 5.847, 11.388], [-3.897, 9.747, 11.35], [-3.899, 13.643, 11.34], [0.003, 1.945, 11.391], [0.005, 5.854, 11.386], [-0.002, 9.741, 11.372], [-1.944, 3.898, 11.326], [-1.951, 7.792, 11.397], [-1.945, 11.692, 11.349], [-5.842, 7.798, 11.398], [1.941, 3.9, 11.347], [1.95, 7.798, 11.405], [0.02, 11.678, 13.375], [-3.876, 7.777, 13.367], [-3.88, 11.672, 13.396], [-3.884, 15.566, 13.374], [0.03, 3.877, 13.365], [0.026, 7.781, 13.367], [-1.952, 5.758, 13.331], [-1.989, 9.792, 13.323], [-2.023, 13.598, 13.327], [-5.8, 9.82, 13.341], [2.002, 5.791, 13.343], [1.921, 9.838, 13.335], [-1.885, 5.824, 15.165], [-1.894, 9.689, 15.152], [-1.885, 13.618, 15.161], [-5.808, 9.681, 15.176], [1.974, 5.817, 15.18], [2.011, 9.701, 15.168], [-3.94, 5.876, 15.202], [-3.909, 9.691, 15.34], [-3.923, 13.739, 15.371], [-0.018, 1.991, 15.203], [-0.009, 5.828, 15.208], [-0.048, 9.744, 15.254], [-2.049, 3.918, 15.402], [-1.955, 7.78, 15.169], [-2.006, 11.708, 15.304], [-5.877, 7.82, 15.172], [2.001, 3.924, 15.36], [1.912, 7.832, 15.175], [-2.162, 11.676, 17.838], [-0.523, 9.113, 18.103], [1.078, 6.491, 18.299], [-5.138, 11.675, 17.816], [-3.538, 9.067, 17.789], [-1.879, 6.514, 18.402], [-0.227, 3.894, 18.257], [-6.396, 9.068, 18.41], [-4.788, 6.46, 18.234], [-3.084, 3.916, 17.681], [2.378, 9.093, 18.406], [-3.821, 14.341, 17.729], [-3.7, 12.555, 20.657], [-2.094, 9.99, 20.964], [-0.455, 7.396, 20.999], [1.197, 4.762, 21.012], [-4.983, 9.98, 21.034], [-3.395, 7.397, 20.965], [-1.758, 4.766, 21.029], [-0.133, 2.176, 21.026], [-6.306, 7.338, 21.041], [-0.786, 12.559, 20.946], [0.816, 9.995, 20.984], [2.488, 7.345, 21.054], [-2.141, 11.705, 23.74], [-0.517, 9.107, 23.74], [1.106, 6.509, 23.74], [-5.064, 11.705, 23.74], [-3.44, 9.107, 23.74], [-1.816, 6.509, 23.74], [-0.193, 3.911, 23.74], [-6.363, 9.107, 23.74], [-4.739, 6.509, 23.74], [-3.116, 3.911, 23.74], [2.405, 9.107, 23.74], [-3.765, 14.303, 23.74], [-3.657, 12.571, 26.526], [-2.033, 9.973, 26.526], [-0.409, 7.375, 26.526], [1.215, 4.777, 26.526], [-4.956, 9.973, 26.526], [-3.332, 7.375, 26.526], [-1.708, 4.777, 26.526], [-0.084, 2.179, 26.526], [-6.255, 7.375, 26.526], [-0.734, 12.571, 26.526], [0.89, 9.973, 26.526], [2.514, 7.375, 26.526]]}, "run_times": ["search of a film's placings with PET-MAD (138 atoms): 224 s on 16 vCPUs (AMD EPYC).", "r²SCAN+rVV10 relaxation of a slab, 5 runs (48 to 138 atoms): 78 to 704 s each on 16 vCPUs (AMD EPYC).", "r²SCAN+rVV10 levels of a slab (138 atoms): 159 s on 16 vCPUs (AMD EPYC)."]}